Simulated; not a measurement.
{"material": "amorphous SiO₂/largely crystalline HfO₂ with an oxide layer of 50% Mg and 50% Y", "family": "dipole layers between amorphous silica and largely crystalline hafnia", "design": {"dopant": "Mg", "codopant": "Y", "share": 50}, "added_cations_1e14_per_cm2": {"Mg": 3.63, "Y": 3.63}, "method": "Learned potentials made this structure. NEP89 quenched the two films, and PET-MAD relaxed them, and then, with every mass set to 25 u, melted the middle of the stack at 5000 K, held it at 3200 K for 4.5 ps, cooled it to 1400 K in 9 ps and then to 100 K, and relaxed it. r²SCAN at 500 eV (PAW, Γ point, dipole correction) then relaxed it for up to 12 steps, towards 0.12 eV/Å. Atoms tagged 0 stayed where the potentials put them, and those tagged 2 moved as one body. The undoped stacks' and crystalline oxides' values were calculated beforehand in the DFT code, with the same PAW files. A threshold shift is the vacuum step of a blank, which is the same stack with a layer of HfO₂, less this stack's.", "check_against_measurements": "This method missed its check: for six elements, differences between mean shifts were 0.32 V off, where 0.25 was allowed and predicting no change gives 0.44. That supports a large change's direction, and not its size. The other quantities are unchecked. Measured with Y alone, in other stacks: −0.14 V for 0.1 nm of its oxide, and −0.22 V for 0.7 nm (Zheng et al., IEEE Transactions on Electron Devices, 2022).", "limits": "There is no silicon channel, gate metal or fixed charge, and the layer was put at the interface by hand. The potentials have no explicit long-range electrostatics. PET-MAD's energies favour large dipoles more than r²SCAN's do, so it probably exaggerates differences between layers. The slab's free faces can set its gap. The melt's height is fixed by an assumed volume for each oxide, which the added thickness mostly repeats.", "note": "This is one small glass. Its step scatters from glass to glass by 0.6 to 1.2 V, depending on the layer, so only the mean of many is a prediction. A state's shares are as the DFT code divides it among the atoms, and another division would give other shares.", "zero_of_the_shifts": "The blank only adds HfO₂ to HfO₂, which should shift nothing, yet its vacuum step lies 0.26 ± 0.05 V from that of the stack with no layer, for an unknown cause. So the zero of these shifts is unsure by about that much, and those from the blank were mostly more negative than the measured ones.", "threshold_shift_of_all_cells_V": {"mean": -0.422, "standard_error": 0.072, "cells": 128, "mean_from_the_stack_with_no_layer": -0.158}, "r2SCAN": {"vacuum_step_hafnia_less_silica_eV": -1.136, "slab_gap_eV": 4.356, "highest_filled_state_shares": {"Si": 0.0, "O": 0.95, "Hf": 0.05, "Y": 0.0, "Mg": 0.0}, "lowest_empty_state_shares": {"Si": 0.09, "O": 0.61, "Hf": 0.13, "Y": 0.09, "Mg": 0.08}, "threshold_shift_V": -1.266, "largest_force_left_eV_per_angstrom": 0.067, "dopants": {"Mg": {"effective_coordination_number": 4.36, "oxygen_bond_angstrom": 2.007, "share_of_its_oxygens_on_Si": 0.22, "share_of_its_oxygens_on_Hf": 0.72}, "Y": {"effective_coordination_number": 4.56, "oxygen_bond_angstrom": 2.21, "share_of_its_oxygens_on_Si": 0.33, "share_of_its_oxygens_on_Hf": 0.61}}, "Si_O_Si_bridges": 43, "oxygens_on_one_Si": 10, "O_O_bonds": 0}, "structure_from_the_learned_potentials": {"cell_angstrom": [10.5, 10.5, 29.0], "elements": "Si O O O O O Si Si Si O O Si O O O O Si O Si O O Si Si O O O Si O O Si O O Si Si O Si O Si O O Si Si Si O O O O O Si O O O O O O O O O Si O O O Si O Si O Si O O O Si O Hf Hf Hf O O O O O O O O O O O O Hf Hf Hf O O Hf Hf Hf O Hf Hf O Hf Hf O O O O O Hf O O O Hf Hf O Hf O O O Hf O Hf O O O O O O O O Hf O O O O O O Hf Hf Hf O Hf O O O O Y O Mg O Mg Mg O O Y Y O Y O O O Mg O O", "tags": "111000101110100101011000000101000111100011001001010100101011011010010101222211222112211111121122212121211122111121112212211112222212212122211122111111111111111111", "positions_angstrom": [[9.699, 4.581, 11.364], [9.193, 5.219, 9.978], [5.781, 8.902, 10.35], [1.648, 9.165, 5.784], [3.771, 7.743, 5.406], [7.476, 1.032, 6.047], [2.808, 0.276, 12.985], [8.667, 5.42, 8.46], [5.447, 4.556, 14.566], [9.662, 0.205, 12.808], [5.883, 2.842, 11.269], [5.131, 8.196, 6.193], [6.667, 9.976, 16.397], [7.151, 5.95, 8.34], [3.136, 3.356, 7.349], [7.163, 8.167, 14.172], [9.757, 3.975, 6.438], [8.453, 3.719, 11.924], [4.71, 3.02, 7.321], [3.174, 2.536, 10.664], [1.914, 4.393, 9.514], [0.182, 9.459, 6.4], [2.316, 7.725, 6.102], [6.136, 0.165, 8.069], [9.752, 8.157, 6.063], [8.655, 4.036, 7.626], [6.038, 0.501, 6.51], [3.676, 9.627, 12.108], [9.465, 2.635, 5.633], [2.007, 3.614, 10.953], [4.958, 1.707, 6.383], [1.26, 6.576, 5.683], [10.224, 6.617, 6.248], [4.528, 8.499, 11.277], [1.576, 0.751, 12.028], [4.731, 2.241, 10.321], [5.553, 6.155, 14.831], [5.891, 5.716, 7.351], [1.317, 1.88, 8.651], [0.708, 3.971, 7.155], [6.148, 10.388, 9.682], [2.851, 3.228, 13.637], [0.189, 0.71, 8.81], [9.818, 6.382, 7.819], [4.652, 8.519, 14.948], [0.458, 9.828, 7.976], [9.933, 0.17, 5.684], [4.814, 0.653, 10.245], [9.016, 1.282, 6.4], [3.538, 1.75, 13.282], [6.062, 6.858, 6.177], [10.326, 0.317, 10.292], [9.345, 1.273, 8.021], [4.539, 5.926, 8.243], [3.576, 7.631, 10.179], [2.402, 7.455, 7.712], [10.297, 5.698, 12.379], [9.585, 5.311, 5.51], [0.307, 10.267, 11.735], [2.6, 4.33, 12.302], [4.741, 8.423, 7.764], [5.022, 7.498, 12.502], [6.983, 3.16, 12.41], [5.104, 2.772, 8.866], [5.627, 7.606, 14.056], [5.697, 9.625, 5.687], [1.774, 3.389, 8.22], [0.392, 3.395, 11.271], [5.662, 4.224, 6.752], [3.893, 4.105, 14.509], [3.788, 7.325, 8.519], [7.463, 0.331, 10.42], [4.398, 4.485, 23.154], [7.898, 9.737, 23.172], [6.148, 1.82, 22.057], [7.898, 0.705, 21.78], [2.618, 7.236, 19.895], [9.675, 9.8, 16.103], [6.149, 8.443, 23.541], [4.399, 3.232, 21.569], [7.901, 8.486, 21.587], [6.206, 3.692, 15.68], [9.314, 1.898, 15.877], [6.146, 5.632, 23.587], [6.144, 0.386, 23.593], [6.15, 7.215, 19.933], [4.39, 1.744, 18.062], [4.452, 3.303, 19.392], [1.135, 8.625, 19.472], [6.114, 5.991, 18.276], [7.951, 4.985, 17.644], [4.398, 0.704, 21.772], [7.583, 8.722, 19.46], [0.837, 3.516, 19.393], [4.397, 9.739, 23.169], [0.897, 0.706, 21.773], [0.898, 4.486, 23.16], [7.975, 3.48, 19.536], [4.4, 8.484, 21.586], [8.075, 3.529, 16.175], [7.896, 4.484, 23.158], [2.658, 4.44, 19.536], [2.648, 0.389, 23.59], [9.154, 4.24, 14.701], [1.221, 7.112, 14.419], [2.608, 2.044, 19.971], [2.649, 7.075, 22.066], [9.644, 3.193, 23.533], [9.662, 2.113, 19.828], [6.222, 2.075, 19.97], [2.554, 0.822, 18.341], [9.682, 0.969, 17.678], [9.651, 8.445, 23.543], [8.114, 8.617, 15.951], [9.605, 7.623, 19.653], [4.563, 7.415, 17.747], [7.898, 5.96, 21.774], [9.647, 1.823, 22.061], [9.386, 6.933, 16.049], [9.649, 7.076, 22.068], [2.65, 5.633, 23.587], [3.082, 9.957, 16.855], [5.758, 9.6, 18.866], [1.033, 7.532, 17.736], [2.79, 9.789, 19.599], [2.649, 3.193, 23.525], [0.893, 3.233, 21.575], [9.649, 0.388, 23.594], [2.648, 1.822, 22.056], [7.897, 3.233, 21.572], [6.242, 4.576, 19.684], [9.648, 5.633, 23.587], [0.899, 5.958, 21.773], [8.35, 10.334, 18.701], [0.898, 8.483, 21.586], [9.755, 6.252, 18.001], [0.898, 9.74, 23.168], [6.148, 7.075, 22.066], [6.146, 3.191, 23.526], [4.879, 9.175, 16.806], [7.867, 2.304, 17.861], [9.598, 4.745, 19.612], [4.399, 5.958, 21.769], [2.648, 8.445, 23.54], [1.215, 8.904, 15.78], [0.964, 2.139, 17.87], [4.316, 8.474, 19.672], [7.556, 7.614, 17.731], [7.844, 0.29, 12.236], [10.111, 5.91, 14.491], [1.403, 3.032, 14.239], [0.675, 10.17, 18.236], [2.712, 5.955, 18.038], [1.615, 6.99, 12.401], [4.586, 4.761, 17.839], [9.946, 2.266, 13.844], [2.142, 10.085, 14.252], [7.453, 1.88, 13.26], [6.248, 4.364, 13.184], [6.402, 0.918, 18.362], [0.724, 4.929, 17.738], [0.68, 8.716, 11.742]]}, "structure_after_r2SCAN": {"cell_angstrom": [10.5, 10.5, 29.0], "elements": "Si O O O O O Si Si Si O O Si O O O O Si O Si O O Si Si O O O Si O O Si O O Si Si O Si O Si O O Si Si Si O O O O O Si O O O O O O O O O Si O O O Si O Si O Si O O O Si O Hf Hf Hf O O O O O O O O O O O O Hf Hf Hf O O Hf Hf Hf O Hf Hf O Hf Hf O O O O O Hf O O O Hf Hf O Hf O O O Hf O Hf O O O O O O O O Hf O O O O O O Hf Hf Hf O Hf O O O O Y O Mg O Mg Mg O O Y Y O Y O O O Mg O O", "tags": "111000101110100101011000000101000111100011001001010100101011011010010101222211222112211111121122212121211122111121112212211112222212212122211122111111111111111111", "positions_angstrom": [[9.666, 4.478, 11.324], [9.192, 5.187, 9.965], [5.774, 8.821, 10.301], [1.648, 9.165, 5.784], [3.771, 7.743, 5.406], [7.476, 1.032, 6.047], [2.793, 0.126, 12.948], [8.667, 5.42, 8.46], [5.407, 4.424, 14.504], [9.661, 0.124, 12.772], [5.827, 2.703, 11.278], [5.131, 8.196, 6.193], [6.548, 9.838, 16.304], [7.151, 5.95, 8.34], [3.136, 3.356, 7.349], [7.128, 8.009, 14.103], [9.757, 3.975, 6.438], [8.405, 3.616, 11.834], [4.71, 3.02, 7.321], [3.139, 2.446, 10.613], [1.898, 4.362, 9.538], [0.182, 9.459, 6.4], [2.316, 7.725, 6.102], [6.136, 0.165, 8.069], [9.752, 8.157, 6.063], [8.655, 4.036, 7.626], [6.038, 0.501, 6.51], [3.72, 9.517, 12.098], [9.465, 2.635, 5.633], [1.972, 3.508, 10.936], [4.958, 1.707, 6.383], [1.26, 6.576, 5.683], [10.224, 6.617, 6.248], [4.546, 8.394, 11.25], [1.605, 0.611, 11.942], [4.695, 2.158, 10.282], [5.501, 6.019, 14.791], [5.891, 5.716, 7.351], [1.317, 1.88, 8.651], [0.708, 3.971, 7.155], [6.127, 10.327, 9.669], [2.826, 3.064, 13.614], [0.189, 0.71, 8.81], [9.818, 6.382, 7.819], [4.6, 8.376, 14.838], [0.458, 9.828, 7.976], [9.933, 0.17, 5.684], [4.758, 0.57, 10.174], [9.016, 1.282, 6.4], [3.523, 1.593, 13.264], [6.062, 6.858, 6.177], [10.291, 0.307, 10.276], [9.345, 1.273, 8.021], [4.539, 5.926, 8.243], [3.555, 7.58, 10.162], [2.402, 7.455, 7.712], [10.268, 5.58, 12.346], [9.585, 5.311, 5.51], [0.286, 10.188, 11.684], [2.557, 4.169, 12.306], [4.741, 8.423, 7.764], [5.037, 7.344, 12.425], [6.956, 3.059, 12.372], [5.104, 2.772, 8.866], [5.595, 7.454, 13.986], [5.697, 9.625, 5.687], [1.774, 3.389, 8.22], [0.353, 3.288, 11.229], [5.662, 4.224, 6.752], [3.862, 3.964, 14.461], [3.788, 7.325, 8.519], [7.416, 0.274, 10.448], [4.278, 4.251, 23.026], [7.778, 9.503, 23.044], [6.027, 1.586, 21.929], [7.778, 0.471, 21.651], [2.498, 7.016, 19.772], [9.566, 9.665, 15.995], [6.029, 8.209, 23.413], [4.279, 2.998, 21.441], [7.781, 8.252, 21.458], [6.144, 3.537, 15.608], [9.285, 1.762, 15.788], [6.025, 5.398, 23.458], [6.024, 0.152, 23.465], [6.026, 6.996, 19.801], [4.277, 1.538, 17.935], [4.346, 3.092, 19.259], [1.032, 8.414, 19.359], [5.998, 5.787, 18.137], [7.861, 4.814, 17.524], [4.278, 0.47, 21.644], [7.451, 8.517, 19.348], [0.729, 3.312, 19.278], [4.277, 9.505, 23.041], [0.777, 0.472, 21.644], [0.777, 4.252, 23.031], [7.857, 3.267, 19.426], [4.28, 8.25, 21.457], [8.014, 3.356, 16.077], [7.776, 4.25, 23.029], [2.545, 4.224, 19.403], [2.527, 0.155, 23.462], [9.099, 4.119, 14.632], [1.132, 6.994, 14.358], [2.495, 1.83, 19.85], [2.529, 6.84, 21.938], [9.524, 2.959, 23.404], [9.549, 1.884, 19.694], [6.117, 1.854, 19.831], [2.439, 0.622, 18.228], [9.583, 0.786, 17.582], [9.53, 8.211, 23.414], [8.012, 8.486, 15.895], [9.484, 7.414, 19.525], [4.439, 7.22, 17.608], [7.778, 5.726, 21.646], [9.527, 1.589, 21.933], [9.293, 6.806, 15.975], [9.529, 6.842, 21.939], [2.529, 5.399, 23.459], [2.966, 9.77, 16.728], [5.632, 9.396, 18.752], [0.941, 7.334, 17.621], [2.681, 9.576, 19.473], [2.529, 2.959, 23.396], [0.773, 2.998, 21.447], [9.529, 0.154, 23.466], [2.528, 1.588, 21.927], [7.777, 2.999, 21.444], [6.135, 4.368, 19.543], [9.527, 5.399, 23.459], [0.779, 5.723, 21.645], [8.235, 10.105, 18.556], [0.778, 8.249, 21.457], [9.655, 6.056, 17.898], [0.778, 9.506, 23.04], [6.028, 6.841, 21.937], [6.026, 2.957, 23.398], [4.766, 9.003, 16.715], [7.766, 2.109, 17.736], [9.487, 4.529, 19.502], [4.279, 5.724, 21.64], [2.528, 8.211, 23.411], [1.103, 8.759, 15.733], [0.865, 1.943, 17.755], [4.194, 8.252, 19.547], [7.407, 7.432, 17.61], [7.817, 0.191, 12.259], [10.022, 5.804, 14.43], [1.397, 2.847, 14.244], [0.566, 9.963, 18.118], [2.597, 5.744, 17.905], [1.546, 6.932, 12.354], [4.473, 4.557, 17.72], [9.931, 2.181, 13.787], [2.066, 9.89, 14.149], [7.443, 1.808, 13.255], [6.232, 4.282, 13.13], [6.301, 0.706, 18.208], [0.603, 4.724, 17.618], [0.606, 8.626, 11.642]]}, "run_times": ["melt and quench of 2 cells with the learned potential PET-MAD, 64 runs (162 atoms): 3,751 to 5,517 s each on 4 vCPUs (AMD EPYC).", "r²SCAN relaxation, 128 runs (162 atoms): 134 to 1,151 s each on 16 vCPUs (AMD EPYC, Intel Xeon).", "HSE06 single point, 4 runs (162 atoms): 426 to 586 s each on 16 vCPUs (AMD EPYC)."]}